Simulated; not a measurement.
{"formula": "AgCoScCl6", "space_group": "P-31c", "property": "effective masses", "method": {"name": "r²SCAN+U without spin–orbit coupling or phonons, as the bare bands' conductivity masses, averaged over each edge's carriers at 300 K", "program": "The DFT code and BoltzTraP2 26.3.1"}, "notes": ["A carrier's mass is the harmonic mean over directions.", "The distance to the next band is the least at one k-point, among the states within 0.1 eV of the edge.", "The moments are held in their order, which a real crystal may have lost at 300 K. Another order, even of nearly the same energy, can halve or double a heavy mass.", "Values are capped at 50 mₑ. A heavier mass is only rough, and the interpolation's noise can make it far too light.", "These masses can depend strongly on the U, and with the same U two codes differed by a quarter in one of our tests. Real carriers in such a crystal may hop as small polarons, which are left out.", "Coordinates of k are in the reciprocal axes of the conventional cell.", "The remaining notes are on the crystal's structure and ground state.", "In our tests on five chlorides and bromides, the gap in r²SCAN with a U was up to 1.5 eV too narrow.", "r²SCAN+U can choose the wrong magnetic order, or give one to a crystal that really has none."], "caution": "Some of these results are doubtful; see the notes after them.", "values": {"electron_mass_mₑ": 44, "electron_masses_by_direction_mₑ": {"in the ab plane": 30, "along c": "over 50"}, "electron_density_of_states_mass_mₑ": 19, "effective_density_of_conduction_states_at_300_K_per_cm3": 2e+21, "conduction_bottom_at": "M", "distance_to_the_next_conduction_band_of_its_spin_eV": 0.53, "hole_mass_mₑ": 2.9, "hole_masses_by_direction_mₑ": {"in the ab plane": 3.4, "along c": 2.2}, "hole_density_of_states_mass_mₑ": 6.2, "effective_density_of_valence_states_at_300_K_per_cm3": 3.9e+20, "valence_top_at": "near k = (0.33, 0.33, 0.32)", "distance_to_the_next_valence_band_of_its_spin_eV": 0.0}, "structure": {"cell": {"a": 6.341, "c": 11.955}, "sites": [["Ag", "2b", 0, 0, 0], ["Co", "2c", "1/3", "2/3", 0.25], ["Sc", "2d", "2/3", "1/3", 0.25], ["Cl", "12i", 0.0041, 0.357, 0.1336]], "relaxed_in": "r²SCAN+U (U = 2.3 eV on Co)", "starting_structure": "a calculated one from the Alexandria database"}, "ground_state": {"method": "r²SCAN+U", "program": "dft", "energy_above_hull_meV_per_atom": 12, "magnetic_order": "antiferromagnetic", "kind_of_order_is_decided_in_this_method": false}, "notes_on_the_results": {"notes": ["Electrons, whose edge lies at M: 29.7 mₑ in the ab plane and 590 along c, with a harmonic mean of 43.5. Their density-of-states mass, with all bands and valleys, is 18.5 mₑ. At the edge's own wavevector, the next band of its spin lies 0.62 eV higher. Among the states within 0.1 eV of the edge, that vertical distance falls to about 0.53 eV.", "The valence band comes within 0.02 eV of its top at M too.", "The remaining notes are on the crystal's structure and ground state.", "The magnetic order is undecided, since the lowest states are too close to rank with confidence."], "on_the_method": {"known_error": "We have no test on magnets or on bands as narrow as its electrons', whose masses depend strongly on the functional and the U, and whose real carriers often hop as small polarons."}}, "run_times": {"this_property": ["r²SCAN+U single point with band energies, 6 runs (18 atoms, 144 k-points, spin-polarised): from 29 s (bands at 1 k-point) to 2.8 min (bands at 320 k-points) on 16 vCPUs (Intel Xeon), summing to 9.6 min.", "BoltzTraP2, band interpolation and Boltzmann transport (18 atoms, 10 bands, 322 irreducible k-points): 5 s on 4 vCPUs (AMD EPYC).", "Together these used 2.6 vCPU-hours."]}}